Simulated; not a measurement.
{"formula": "AgCuGa2Te2Se2", "space_group": "C2", "property": "piezoelectric response", "method": {"name": "r²SCAN+rVV10, from the Berry phases and stresses of strained cells, the Born charges and the vibrations at Γ, at 0 K, with the response to a field in r²SCAN", "program": "dft", "known_error": "In our tests of r²SCAN on three crystals like wurtzite, d₃₃ was 2 to 20% from the measured one, and a soft crystal's coefficients, or those whose electrons' and atoms' parts largely cancel, can be much further off."}, "notes": ["The coefficients are the independent ones of one domain, in Voigt's notation, with x along a and y in the plane of a and b. e is for a held strain, and d for a free crystal.", "The values leave out spin–orbit coupling.", "The remaining notes are on the crystal's structure and ground state.", "r²SCAN+rVV10 puts Cu's and Ag's filled d levels too high, so such a compound's gap is typically 0.6 to 1.1 eV too narrow, and can close.", "With spin–orbit coupling a gap in r²SCAN+rVV10 is usually too narrow, so it needn't be nearer the real one than the gap without."], "caution": "Some of these results are doubtful; see the notes after them.", "structure": {"cell": {"a": 8.38, "b": 11.56, "c": 5.911, "beta": 134.21}, "sites": [["Ag", "2a", 0, 0, 0], ["Cu", "2b", 0, 0.7792, 0.5], ["Ga", "2a", 0, 0.5096, 0], ["Ga", "2b", 0, 0.2717, 0.5], ["Te", "4c", 0.2378, 0.6477, 0.9853], ["Se", "4c", 0.2315, 0.3855, 0.466]], "relaxed_in": "r²SCAN+rVV10", "starting_structure": "a calculated one from the Materials Project"}, "values": {"largest_longitudinal_e_C_per_m2": 0.02, "largest_longitudinal_d_pC_per_N": 0.4, "largest_shear_d_pC_per_N": 2.1, "size_of_hydrostatic_d_pC_per_N": 0.2, "largest_longitudinal_g_mV_m_per_N": 3.8, "largest_thickness_coupling_k2_percent": 0.0, "largest_shear_thickness_coupling_k2_percent": 0.1, "largest_clamped_film_e31f_C_per_m2": 0.08, "largest_harvesting_figure_GPa": 0.1, "e_C_per_m2": {"e14": 0.0, "e16": 0.06, "e21": -0.07, "e22": 0.0, "e23": 0.05, "e25": 0.01, "e34": -0.03, "e36": 0.0}, "d_pC_per_N": {"d14": 0.0, "d16": 1.8, "d21": -1.2, "d22": 0.4, "d23": 0.7, "d25": 1.0, "d34": -1.2, "d36": 0.0}, "elastic_constants_GPa": {"C11": 92.7, "C12": 49.3, "C13": 31.5, "C22": 76.4, "C23": 50.5, "C33": 99.7, "C44": 28.1, "C55": 14.6, "C66": 30.4, "C15": 0.6, "C25": 0.8, "C35": 0.5, "C46": 0.3}}, "ground_state": {"method": "r²SCAN+rVV10", "program": "dft", "energy_above_hull_meV_per_atom": 34, "magnetic_order": "none"}, "notes_on_the_results": {"notes": ["The longitudinal e is largest in size along (x, y, z) = (0.78, 0.60, 0.20), at +0.02 C/m². Of that, −0.63 comes from the electrons with the atoms held, and +0.65 from the atoms' shifts.", "A plate's most nearly longitudinal thickness vibration has a coupling k² of under 0.1%, however the plate is cut. A shear thickness vibration's k² is up to 0.1%, with the normal along a. Its motion is along (x, y, z) = (0.00, 1.00, 0.00), with an e of 0.06 C/m² in size and a stiffness at zero field of 30.4 GPa. The static permittivity along that normal is 12.3.", "In a film that its substrate holds in the plane, the transverse coefficient e₃₁,f, which is the charge on its faces for a stretch in the plane, is up to 0.08 C/m² in size, with the film's normal along (x, y, z) = (0.45, 0.89, 0.00). With that normal, e₃₁,f is −0.08 C/m² for a stretch along (x, y, z) = (0.89, −0.44, −0.11), against +0.03 for one across that. Of the −0.08, −0.25 comes from the electrons with the atoms held, and +0.17 from the atoms' shifts, to which the vibration at 166 cm⁻¹ (44% Se, 22% Te and 20% Cu, by kinetic energy) gives +0.17. The harvesting figure e₃₁,f²/ε is up to 0.1 GPa, with the normal along (x, y, z) = (0.46, 0.89, 0.04), where the film's relative permittivity is 12.5.", "In size, the largest longitudinal d is 0.4 pC/N, along (x, y, z) = (0.56, 0.80, 0.22). The largest voltage coefficient g of a plate with electrodes on its faces, which is d over the free crystal's permittivity, both along its normal, is 3.8 mV m/N, along (x, y, z) = (0.57, 0.79, 0.23). The largest shear coefficient of any cut is 2.1 pC/N in size, with the field along b, and the shear in the plane normal to the field. The hydrostatic coefficient, which is the polarisation that an equal pressure on all sides gives, is 0.2 pC/N in size. For a field along the polar axis, in whichever sense gives the larger result, the least of the three principal strain coefficients is −0.8 pC/N. That is no further from zero than its error of 0.8 pC/N, so its sign isn't settled.", "No total e here reaches 0.1 C/m², and two programs' values can differ by 0.02 C/m², so e and the figures that follow from it are rough."]}, "run_times": {"this_property": ["r²SCAN+rVV10 finite-difference Γ-point phonons with their ground state (8 atoms, 200 k-points): 4.3 min on 16 vCPUs (AMD EPYC).", "r²SCAN DFPT permittivity and Born charges with their ground state (8 atoms, 200 k-points, further k-points of its own for the field's response): 1.9 min on 16 vCPUs (AMD EPYC).", "r²SCAN+rVV10 single point with Berry-phase polarisation, 9 runs (8 atoms, 8×8×8 k-mesh): 72 s to 2.1 min each on 16 vCPUs (AMD EPYC), summing to 14 min.", "Together these used 5.5 vCPU-hours."]}}